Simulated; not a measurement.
{"formula": "TaRe3Be8", "space_group": "P3m1", "property": "plasma frequency and Fermi velocity", "method": {"name": "r²SCAN", "program": "The DFT code and BoltzTraP2 26.3.1", "known_error": "In our tests on 28 metals, its plasma frequencies missed the measured ones by 13% in the median and were mostly too high, most of all in the magnets Fe and FeSn, at 1.7 and 2.6 times the measured."}, "notes": ["BoltzTraP2 interpolated the bands from 523 irreducible k-points. The sums over the Fermi surface are at 300 K, without spin–orbit coupling. The plasma frequency is Drude's, unscreened. All electrons are taken to have one mean free path λ, which isn't calculated. Correlations that make electrons heavier are left out."], "values": {"plasma_frequency_eV": 4.21, "rms_fermi_velocity_1e5_m_per_s": 5.58, "resistivity_times_mean_free_path_1e-16_ohm_m2": 16.3, "lowest_plasma_frequency_eV": 3.88, "highest_plasma_frequency_eV": 4.79, "resistivity_times_mean_free_path_along_best_axis_1e-16_ohm_m2": 12.8, "resistivity_times_mean_free_path_along_worst_axis_1e-16_ohm_m2": 18.9}, "structure": {"cell": {"a": 4.402, "c": 7.226}, "sites": [["Ta", "1a", 0, 0, 0], ["Re", "1a", 0, 0, 0.3759], ["Re", "1b", "1/3", "2/3", 0.4996], ["Re", "1b", "1/3", "2/3", 0.8696], ["Be", "1c", "2/3", "1/3", 0.4391], ["Be", "1c", "2/3", "1/3", 0.9338], ["Be", "3d", 0.4968, 0.5032, 0.1926], ["Be", "3d", 0.8358, 0.1642, 0.6823]], "relaxed_in": "r²SCAN", "starting_structure": "a calculated one from the Alexandria database"}, "ground_state": {"method": "r²SCAN", "program": "dft", "energy_above_hull_meV_per_atom": 3, "magnetic_order": "none"}, "notes_on_the_results": {"notes": ["The plasma frequency is 3.88 eV in the ab plane and 4.79 along c, with a root mean square of 4.21. On their own k-mesh, these sums have 0.22 states per eV and atom at the Fermi level.", "The resistivity times λ is 18.9 × 10⁻¹⁶ Ω m² in the ab plane and 12.8 along c, with a harmonic mean of 16.3."]}, "run_times": {"this_property": ["r²SCAN single point with band energies (12 atoms, 450 k-points, bands at 82 k-points): 8 s on 4 vCPUs (AMD EPYC).", "r²SCAN single point with band energies, 4 runs (12 atoms, 450 k-points): from 5 s (bands at 211 k-points) to 9 s (bands at 523 k-points) on 16 vCPUs (AMD EPYC), summing to 30 s.", "BoltzTraP2, band interpolation and Boltzmann transport, 3 runs (12 atoms, 4 bands): from 5 s (82 irreducible k-points) to 6 s (523 irreducible k-points) on 4 vCPUs (AMD EPYC), summing to 17 s.", "Together these used 9.7 vCPU-minutes."]}}